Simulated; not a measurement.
{"formula": "KZn(CO3)F", "space_group": "P-6c2", "property": "electronic permittivity and Born charges", "method": {"name": "HSE06 perturbation theory, with the ions held, on the structure from r²SCAN", "program": "dft", "known_error": "In our tests of HSE06 on 19 crystals without moments, the electronic permittivity was typically 2% from the measured one, and at worst 35% too low."}, "notes": ["The indices and the reflectance, at normal incidence, hold well below the gap and above the vibrations, and the polarisability is by Clausius and Mossotti's relation. A single permittivity is a mean over directions, and the single index and the reflectance follow from the mean electronic permittivity. The principal indices are listed lowest first, and the birefringence is their spread.", "Tensors have x along a and y in the plane of a and b, and a Born tensor is that of the atom at its site's listed position, with a row for each direction of the field.", "The structure's stability wasn't tested in HSE06.", "The remaining notes are on the crystal's structure and ground state.", "The gap in r²SCAN is typically 20 to 30% too narrow, by our tests."], "structure": {"cell": {"a": 5.003, "c": 8.368}, "sites": [["K", "2a", 0, 0, 0], ["Zn", "2d", "1/3", "2/3", 0.25], ["C", "2f", "2/3", "1/3", 0.25], ["O", "6k", 0.3971, 0.0918, 0.25], ["F", "2c", "1/3", "2/3", 0]], "relaxed_in": "r²SCAN", "starting_structure": "a measured one from the Crystallography Open Database"}, "values": {"electronic_permittivity": 2.39, "refractive_index": 1.55, "principal_refractive_indices": [1.464, 1.587, 1.587], "birefringence": 0.122, "reflectance_below_the_gap": 0.046, "electronic_polarisability_Å3_per_formula_unit": 6.87, "electronic_permittivity_tensor": [[2.52, 0, 0], [0, 2.52, 0], [0, 0, 2.14]], "born_charges_e": [{"site": "K", "mean": 1.21, "tensor": [[1.18, 0, 0], [0, 1.18, 0], [0, 0, 1.26]]}, {"site": "Zn", "mean": 2.26, "tensor": [[2.24, 0.2, 0], [-0.2, 2.24, 0], [0, 0, 2.32]]}, {"site": "C", "mean": 2.21, "tensor": [[3.15, -0.46, 0], [0.46, 3.15, 0], [0, 0, 0.33]]}, {"site": "O", "mean": -1.48, "tensor": [[-1.44, -0.41, 0], [-0.64, -2.3, 0], [0, 0, -0.71]]}, {"site": "F", "mean": -1.23, "tensor": [[-0.96, 0, 0], [0, -0.96, 0], [0, 0, -1.76]]}]}, "ground_state": {"method": "r²SCAN", "program": "dft", "energy_above_hull_meV_per_atom": 0, "magnetic_order": "none"}, "run_times": {"this_property": ["HSE06 single point (14 atoms, 18 k-points): 7 s on 16 vCPUs (AMD EPYC).", "HSE06 DFPT permittivity and Born charges with their ground state (14 atoms, 18 k-points, further k-points of its own for the field's response): 23 s on 16 vCPUs (AMD EPYC).", "Together these used 8.0 vCPU-minutes."]}}